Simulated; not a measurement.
{"formula": "Co4SbAs3", "space_group": "Pm", "property": "Bader charges", "method": {"name": "r²SCAN, with Bader's analysis of the density", "program": "our DFT code", "known_error": "In our tests on over 100 crystals, our DFT code's and VASP's mean charges of an element differed by 0.01 e in the median, and by about 0.3 e at most, in perchlorates, where our DFT code's match a calculation with all the electrons."}, "notes": ["Sites are numbered by element in the order of the structure's list, and are given only where an element's atoms differ by 0.05 e or more.", "A Bader charge is not an oxidation state: in a salt it's usually smaller, and in an alloy it also counts how the atoms share the space.", "Our own script averages the atoms' charges, and gives any maximum of the density on a bond between two like atoms of a non-metal or metalloid to those atoms.", "Electrons between the atoms, as in an electride, count as an atom's unless the density has a maximum there.", "The values leave out spin–orbit coupling.", "The remaining notes are on the crystal's structure and ground state.", "r²SCAN puts the magnetic metals Cr, Fe and Co too low in energy beside many of their compounds, so one that has been made can seem unstable, most of all where that element is among its competing phases."], "caution": "The crystal's structure or ground state is in some doubt; see the notes after the results.", "values": {"mean_charges_e": {"Co": 0.1, "Sb": 0.3, "As": -0.23}, "charges_of_unlike_sites_e": {"Co1": 0.13, "Co2": 0.15, "Co3": 0.05, "Co4": 0.06, "As1": -0.21, "As2": -0.26, "As3": -0.23}, "mean_basin_volumes_Å3": {"Co": 11.1, "Sb": 19.1, "As": 17.1}}, "structure": {"cell": {"a": 5.048, "b": 3.614, "c": 6.294, "beta": 90.1}, "sites": [["Co", "1a", 0, 0, 0], ["Co", "1a", 0.4935, 0, 0.012], ["Co", "1b", 0.003, 0.5, 0.4847], ["Co", "1b", 0.4872, 0.5, 0.4663], ["Sb", "1a", 0.7352, 0, 0.6607], ["As", "1a", 0.2351, 0, 0.3251], ["As", "1b", 0.2495, 0.5, 0.8253], ["As", "1b", 0.7557, 0.5, 0.1591]], "relaxed_in": "r²SCAN", "starting_structure": "a calculated one from the Open Quantum Materials Database"}, "ground_state": {"method": "r²SCAN", "program": "our DFT code", "energy_above_hull_meV_per_atom": 80, "magnetic_order": "ferrimagnetic"}, "notes_on_the_results": {"notes": ["The remaining notes are on the crystal's structure and ground state.", "DFT often gives a metal weak moments that the real one lacks, so this one's may not be real."]}, "run_times": {"this_property": ["Our DFT code, r²SCAN single point with Bader charges (8 atoms, 720 k-points, spin-polarised): 3.5 min on 16 vCPUs (Intel Xeon)."]}}